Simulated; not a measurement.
{"what": "Modifying a surface, as before an etch: H replaced by I, on 4H-SiC(0001), with one H on each top Si atom", "coverage": "3 exchanges in the cell, which is 3.1 per nm², or 1/4 for each (1×1) cell of the unreconstructed face", "series": "The coverage changes, through 1, 3, 6, 9 and 12 in the cell.", "method": "Plane-wave PAW DFT in our DFT code, with a smooth cutoff centred on 570 eV, a Γ-centred 3×3 mesh, a dipole correction, and Gaussian smearing of 0.02 eV, extrapolated to zero. Slabs and gases were relaxed in r²SCAN+rVV10. RPBE, rev-vdW-DF2 and HSE06 are single points on the r²SCAN+rVV10 structures and lattice, and of those only rev-vdW-DF2 has dispersion. The cell keeps the untreated lattice, so a modified layer can be strained. Energies have no zero-point, thermal or spin–orbit terms, and none is a barrier. Each slab's energy had a search for lower electronic states, spin-polarised ones included (a lighter one in HSE06). Each gas is the lowest of a few shapes, in each functional's own lowest spin, which needn't be the measured ground state.", "starting_surface": "C₄₈H₂₄Si₄₈, over 98.3 Å². The slab was cut from the bulk crystal, with 4 bilayers and an H-capped back. The lowest bilayer and its H are held. It ends on a hexagonally stacked bilayer, which is one of this polytype's two sorts of terrace.", "search": "Basin hopping with short anneals, on the learned potentials PET-MAD-XS and PET-MAD-S (1.6), which have no spin, tried 7,562 structures, with the added atoms on the surface, in its bonds and beneath it. The lowest structures with other added elements were also tried here, first on a learned potential. The surface's own atoms could move, but none was added or lost beyond the exchange, which fixes only the net composition. A structure didn't count if a molecule had come off (but for a hydride that hydrogen bonds hold), if two like added atoms had bonded, if one lay among the held atoms, or if it stood over 6 Å above the starting top. DFT calculated 7 of them and relaxed 3, with PET-MAD-S choosing the optimiser's steps. The lowest in this cell needn't be the real surface's form, nor one that it can reach.", "known_errors": "This kind's check against measurements passed for structures, and missed for energies and levels. In r²SCAN+rVV10, 25 bond lengths of adatoms on metals, Si and Ge were off by a mean 1.3% (0.03 Å), and the commonest site was right in all 30 layers, though for I on Ni(100) the lowest structure was a rebuilt one, and not the measured overlayer. It overbound H, O, Cl and I on metals by a mean 12% of the bond to the free atom (0.41 eV in 14 cases, against a mark of 8%), and by 28% in the four with a halogen. On those 14, rev-vdW-DF2 erred by 12% and RPBE by 5%. They take the lowest calculated coverage, which can be below the measured one. In r²SCAN+rVV10, eight changes of a work function, ionisation energy or electron affinity were off by a mean 38% (0.51 eV, against a mark of 25%), and 11 of 12 measured signs were right. The largest error was 87% (2.6 eV), for O on diamond, where the search found a rebuilt layer that the real surface needn't have. No binding energy was checked on a semiconductor. Against nine measured enthalpies of reactions among main-group gases, the bare electronic energies were off by a mean 2% (0.16 eV) in r²SCAN+rVV10, 8% in RPBE, 5% in rev-vdW-DF2 and 2% in HSE06. Against four of tungsten's fluorides, which also lack spin–orbit coupling, r²SCAN+rVV10 overbound by a mean 7% (0.9 eV). Removal energies haven't been checked against measurements, and aren't etch rates. They can jump by several eV between coverages, with how well the hole heals. Of about 1,600 whose remaining atoms another calculation also reached, a fifth were over 10% lower with the rest in its lowest known form. RPBE's removal energies can be far below the others'. In one test each on Si, TiN and HfO₂, relaxing the slabs in RPBE at its own volume raised them by 1, 5 and 19% (up to 0.65 eV), which closed under a fifth of that difference. A second search, twice as hard and from another seed, ended over 0.05 eV a cell above or below the first in 3 of 78 plain overlayers, and in 33 of 76 rebuilt layers. Those 33 differed by a median 3% of the mean reaction energy (0.04 eV), and four by over 10%. On the same structures and one k-point, VASP differed from our DFT code by a mean 0.7% in both 173 reaction energies (0.01 eV) and 100 removal energies (0.03 eV).", "lowest_structure_in_r²SCAN+rVV10": "The added atoms lie on the surface, and break none of its back bonds.", "reaction_energies_eV (negative is downhill)": [{"reaction": "H(surface) + HI(g) → I(surface) + H₂(g)", "mean_from_the_starting_surface": {"r²SCAN+rVV10": -0.85, "RPBE": -0.38, "rev-vdW-DF2": -0.82, "HSE06": -0.54}, "methods_on_its_sign": "they agree", "mean_from_1_to_3_in_the_cell": {"r²SCAN+rVV10": -0.85, "RPBE": -0.37, "rev-vdW-DF2": -0.83, "HSE06": -0.53}}, {"reaction": "H(surface) + 1/2 I₂(g) → I(surface) + 1/2 H₂(g)", "mean_from_the_starting_surface": {"r²SCAN+rVV10": -0.9, "RPBE": -0.42, "rev-vdW-DF2": -0.83, "HSE06": -0.62}, "methods_on_its_sign": "they agree"}], "taking_off_an_atom": {"about": "The energy to take one atom of the surface into the gas, alone or with ligands from within 5 Å. PET-MAD-S ranked up to 12 unlike atoms that have enough within that reach, mostly with only their own and the nearest others, and DFT relaxed what the easiest of those left behind. That had no further search, so each value is an upper bound on its reaction's energy in this cell. A lone atom was taken from a modified site. Bonds and moves are net changes, since a like atom can drop into the hole. Only these products were tried.", "from_this_surface": [{"leaves_as": "SiI(g)", "its_unpaired_electrons_in_r²SCAN+rVV10": 1, "energy_eV": {"r²SCAN+rVV10": 8.22, "RPBE": 6.64, "rev-vdW-DF2": 7.87, "HSE06": 7.75}, "methods_on_the_sign": "they agree", "bonds_cut": {"C–Si": 3, "Si–H": 1, "Si–I": 1}, "net_bonds_gained_by_the_rest": {"C–H": 1}, "its_ligands": "It had none of its 1 ligand, and took 1 from other atoms.", "atoms_tried": 2, "largest_move_of_the_rest_Å": 1.92}], "from_the_starting_surface": [{"leaves_as": "SiH(g)", "its_unpaired_electrons_in_r²SCAN+rVV10": 1, "energy_eV": {"r²SCAN+rVV10": 8.94, "RPBE": 7.86, "rev-vdW-DF2": 8.6, "HSE06": 8.72}, "methods_on_the_sign": "they agree", "bonds_cut": {"C–Si": 3, "Si–H": 2}, "net_bonds_gained_by_the_rest": {"C–H": 1}, "its_ligands": "It had 1 of its 1 ligand, but by the net change it left 1 of those behind, and took 1 from other atoms.", "atoms_tried": 1, "largest_move_of_the_rest_Å": 1.93}]}, "the_modified_layer": {"about": "All in r²SCAN+rVV10, as means over each group. For the surface's own atoms, two numbers are the values before and after the modification. Bonds are judged by distance. A back bond joins two of the starting surface's atoms, other than H and terminal groups, and counts as broken once it's 25% longer or another atom has gone into it. ICOHP (more negative for a stronger covalent bond, and not a bond energy) and the bond order ICOBI come from our DFT code's own, still provisional projection, and compare only between bonds of the same elements. Bader's charges are left out where their basins are in doubt. Löwdin's depend on the projection, and show only trends.", "added_atoms": [{"atoms": "3 I, bonded to 1 Si", "height_over_those_Å": 2.48, "Bader_charge_e": -0.56, "Löwdin_charge_e": -0.11, "I–Si": {"length_Å": 2.482, "ICOHP_eV": -5.42, "ICOBI": 0.89}}], "lowest_and_highest_added_atom_over_the_starting_top_Å": [0.98, 0.98], "mean_distance_to_the_nearest_like_added_atom_Å": {"I": 5.33}, "the_surface's_atoms": [{"atoms": "3 Si, bonded to 1 I of the added atoms", "rise_Å": -0.01, "Bader_charge_e": [2.87, 2.72], "change_of_Löwdin_charge_e": 0.0, "back_bonds_an_atom": {"before": 3.0, "kept": 3.0}, "kept_back_bonds": {"to": "C", "length_Å": [1.879, 1.873], "ICOHP_eV": [-7.02, -7.11], "ICOBI": [0.842, 0.837]}}], "broken_back_bonds_in_the_cell": 0}, "levels_eV": {"about": "The edges are the highest filled and lowest empty levels on the mesh, from the vacuum over the top face. The whole slab's are often states of its untreated back, so the upper half's take only levels with a third or more of their weight above about the starting slab's middle, and can jump by 1 eV or more as a level crosses that share. They are a thin slab's, which may be surface states, and aren't the bulk's ionisation energy or electron affinity.", "edges": {"r²SCAN+rVV10": {"before": {"whole_slab": [-6.13, -3.29], "upper_half": [-6.39, -3.29]}, "after": {"whole_slab": [-6.41, -3.6], "upper_half": [-6.66, -3.6]}}, "HSE06": {"before": {"whole_slab": [-6.5, -3.08], "upper_half": [-6.76, -3.08]}, "after": {"whole_slab": [-6.81, -3.42], "upper_half": [-7.07, -3.42]}}}, "rise_of_the_vacuum_level_over_the_held_atoms'_potential": {"r²SCAN+rVV10": 0.28, "RPBE": 0.23, "rev-vdW-DF2": 0.22, "HSE06": 0.31}}, "other_structures": {"others_that_r²SCAN+rVV10_relaxed_to_within_0.01_to_0.2_eV_a_cell": 1}, "structure": {"about": "Relaxed in r²SCAN+rVV10, in Cartesian Å, and without its 75 deepest atoms.", "cell": [[10.652, 0.0, 0.0], [-5.326, 9.225, 0.0], [0.0, 0.0, 30.0]], "added": ["I -2.66 4.61 13.75", "I 5.32 0.00 13.75", "I 5.32 9.22 13.75"], "others": ["H 7.99 1.54 12.76", "H -2.66 7.69 12.76", "H 0.05 3.11 12.76", "H 0.05 6.11 12.76", "H 2.67 1.60 12.76", "H 2.67 7.62 12.76", "H 5.27 6.12 12.76", "H 5.27 3.10 12.76", "H 2.66 4.61 12.75", "Si -2.66 7.69 11.29", "Si 7.99 1.54 11.29", "Si 0.01 3.08 11.28", "Si 0.01 6.14 11.28", "Si 2.66 1.55 11.28", "Si 5.31 6.14 11.28", "Si 2.66 7.67 11.28", "Si 5.31 3.08 11.28", "Si 7.99 4.61 11.26", "Si 5.33 9.22 11.26", "Si 0.00 9.22 11.26", "Si 2.66 4.61 11.26", "C -0.88 7.68 10.67", "C 1.78 0.00 10.67", "C 1.78 9.22 10.67", "C 7.10 3.08 10.67", "C 7.10 6.15 10.67", "C -0.88 1.54 10.67", "C -0.89 4.61 10.66", "C 4.44 1.53 10.66", "C 4.44 7.69 10.66", "C 1.78 3.08 10.64", "C 1.78 6.14 10.63", "C 4.43 4.61 10.63", "Si -0.89 7.69 8.77", "Si 1.78 9.22 8.77", "Si 7.10 3.08 8.77", "Si 7.10 6.15 8.77", "Si -0.89 1.54 8.77", "Si 1.78 0.00 8.77", "Si -0.89 4.61 8.76", "Si 4.44 1.54 8.76", "Si 4.44 7.69 8.76"]}, "beyond_DFT": {"method": "The RPA is exact exchange and the random-phase approximation's correlation on PBEsol's orbitals, in our DFT code, as single points without spin on the r²SCAN+rVV10 structures, and rSE adds renormalised single excitations. The slabs have one shifted k-point, or 2×2 where that needed a large correction, and 10 Å or more of vacuum, and the response a cutoff of 200 eV, with our DFT code's own corrections for the mesh and that cutoff. A 2×2 mesh moved three such energies by at most 2%, and six with large corrections by 1 to 22% (about 0.02 eV at most). 400 eV moved three on Si(100) by about 1%. These values haven't been checked against measurements.", "k_mesh": "1×1", "reaction": "H(surface) + HI(g) → I(surface) + H₂(g)", "mean_from_the_starting_surface_eV": {"RPA": -0.83, "RPA+rSE": -0.89}}, "run_times": ["r²SCAN+rVV10 relaxation of the starting surface in our DFT code, with other functionals' single points (120 atoms): 1,669 s on 16 vCPUs (Intel Xeon).", "r²SCAN+rVV10 relaxations of a gas in our DFT code, with other functionals' single points, 5 runs (2 atoms): 29 to 686 s each on 8 vCPUs (AMD EPYC).", "relaxations with the treatment undone, on the learned potential PET-MAD-S (1.6): 142 s on 16 vCPUs (Intel Xeon).", "r²SCAN+rVV10 relaxations of the surfaces that products leave behind, in our DFT code, with other functionals' single points, 4 runs (118 atoms): 731 to 2,290 s each on 16 vCPUs (AMD EPYC, AMD EPYC 9755, Intel Xeon).", "HSE06 single points in our DFT code, from r²SCAN+rVV10's states (120 atoms): 1,717 s on 32 vCPUs (Intel Xeon).", "HSE06 single points in our DFT code, from r²SCAN+rVV10's states, 3 runs (118 to 120 atoms): 40 to 60 s each on one H100.", "basin hopping on the learned potentials PET-MAD-XS and PET-MAD-S (1.6), 2 runs (120 atoms): 1,079 to 1,086 s each on 16 vCPUs (Intel Xeon).", "r²SCAN+rVV10 relaxations of a coverage's candidates in our DFT code, with other functionals' single points (120 atoms): 2,453 s on 16 vCPUs (Intel Xeon).", "relaxations with a learned potential, and not DFT (120 atoms): 1 s on one shared H100.", "the RPA on PBEsol's orbitals, in our DFT code, 3 runs (2 to 120 atoms): 11 to 37 s each on one H100.", "the RPA on PBEsol's orbitals, in our DFT code (2 atoms): 12 s on one H200."]}